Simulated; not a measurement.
{"formula": "RbCoBr3", "space_group": "P6_3/mmc", "property": "Bader charges", "method": {"name": "r²SCAN+U+rVV10 (U = 2.3 eV on Co), with Bader's analysis of the density", "program": "our DFT code", "known_error": "In our tests on over 100 crystals, our DFT code's and VASP's mean charges of an element differed by 0.01 e in the median, and by about 0.3 e at most, in perchlorates, where our DFT code's match a calculation with all the electrons."}, "notes": ["A Bader charge is not an oxidation state: in a salt it's usually smaller, and in an alloy it also counts how the atoms share the space.", "Our own script averages the atoms' charges, and gives any maximum of the density on a bond between two like atoms of a non-metal or metalloid to those atoms.", "The remaining notes are on the crystal's structure and ground state.", "In our tests on five chlorides and bromides, the gap in r²SCAN with a U was up to 1.5 eV too narrow.", "r²SCAN+U+rVV10 can choose the wrong magnetic order, or give one to a crystal that really has none."], "structure": {"cell": {"a": 7.347, "c": 6.195}, "sites": [["Rb", "2c", "1/3", "2/3", 0.25], ["Co", "2a", 0, 0, 0], ["Br", "6h", 0.836, 0.672, 0.25]], "relaxed_in": "r²SCAN+U+rVV10 (U = 2.3 eV on Co)", "starting_structure": "a calculated one from the Materials Project"}, "values": {"mean_charges_e": {"Rb": 0.87, "Co": 1.13, "Br": -0.67}, "mean_basin_volumes_Å3": {"Rb": 29.0, "Co": 11.2, "Br": 34.9}}, "ground_state": {"method": "r²SCAN+U+rVV10", "program": "our DFT code", "energy_above_hull_meV_per_atom": 4, "magnetic_order": "antiferromagnetic"}, "run_times": {"this_property": ["Our DFT code, r²SCAN+U+rVV10 single point with Bader charges (20 atoms, 108 k-points, spin-polarised): 30 s on 16 vCPUs (AMD EPYC)."]}}